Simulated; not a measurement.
{"series": "Cl (in place of Mo) paired with another guest in Mo", "what_changes": "the other guest", "about": "These values are gathered from the members' own records, and the series may have further members that aren't given here. A pair of members is compared in the methods that have both. The methods disagree on it if two put it in opposite orders, each by more than any stated margin, and it's otherwise too close to tell if one is within that margin. Signs are counted likewise. A percentage is null where the mean size is within the margin. Agreement between methods doesn't show that they're right.", "quantities": [{"quantity": "the greatest binding energy among the forms calculated, positive where the two attract, in eV", "methods_and_checks": ["Plane-wave PAW DFT in VASP 6.6.1, at 0 K and with no zero-point energy, in one periodic supercell of the ideal crystal. The learned potential PET-MAD proposed starts, and r²SCAN relaxed them. PBEsol and RPBE are single points on those structures, scaled to each one's own volume, and might themselves prefer others. All three share r²SCAN's corrections for a denser k-mesh and for elastic images. Against five measured pairs of substitutional metals in Cu and Ag, r²SCAN's mean error is 0.03 eV (29%), and it missed our mark on their differences, so close members may be out of order. It binds six measured pairs with interstitial guests in Nb and Ta 8 to 80% too weakly, which met our mark for two interstitials, and missed it for an interstitial with a substitutional guest. Compounds haven't been checked. In three tests in Al and Cu, a larger cell moved r²SCAN's values by 0.001 to 0.08 eV (2 to 60%)."], "members": [{"member": "Al (in place of Mo)", "note": "r²SCAN's are 4.15 Å apart. Its own record lists doubts.", "r²SCAN": 0.027, "PBEsol": 0.036, "RPBE": 0.015}, {"member": "C (between the sites)", "note": "r²SCAN's are 2.39 Å apart. Its own record lists doubts.", "r²SCAN": 0.904, "PBEsol": 0.855, "RPBE": 0.708}, {"member": "Cl (in place of Mo)", "note": "r²SCAN's are 2.78 Å apart. Its own record lists doubts.", "r²SCAN": 1.095, "PBEsol": 0.778, "RPBE": 0.876}, {"member": "Cu (in place of Mo)", "note": "r²SCAN's are 2.87 Å apart.", "r²SCAN": 0.413, "PBEsol": 0.394, "RPBE": 0.365}, {"member": "F (off-centre in a vacancy of Mo)", "note": "r²SCAN's are 2.41 Å apart. Its own record lists doubts.", "r²SCAN": 1.824, "PBEsol": 1.551, "RPBE": 1.593}, {"member": "H (between the sites)", "note": "r²SCAN's are 2.20 Å apart.", "r²SCAN": 0.663, "PBEsol": 0.576, "RPBE": 0.557}, {"member": "N (between the sites)", "note": "r²SCAN's are 2.41 Å apart. Its own record lists doubts.", "r²SCAN": 1.306, "PBEsol": 1.208, "RPBE": 1.101}, {"member": "O (between the sites)", "note": "r²SCAN's are 2.36 Å apart. Its own record lists doubts.", "r²SCAN": 2.047, "PBEsol": 1.924, "RPBE": 1.817}, {"member": "Ru (in place of Mo)", "note": "r²SCAN's are 3.06 Å apart.", "r²SCAN": 0.377, "PBEsol": 0.327, "RPBE": 0.32}, {"member": "S (in place of Mo)", "note": "r²SCAN's are 2.84 Å apart. Its own record lists doubts.", "r²SCAN": 0.96, "PBEsol": 0.683, "RPBE": 0.782}, {"member": "Si (in place of Mo)", "note": "r²SCAN's are 3.15 Å apart. Its own record lists doubts.", "r²SCAN": 0.052, "PBEsol": 0.046, "RPBE": 0.038}, {"member": "Ti (in place of Mo)", "note": "r²SCAN's are 2.60 Å apart.", "r²SCAN": 0.232, "PBEsol": 0.166, "RPBE": 0.176}], "agreement": {"margin": 0.02, "all methods": {"on_each_member's_sign": {"agree": 11, "disagree": 0, "too_close_to_tell": 1}, "on_each_pair's_order": {"agree": 63, "disagree": 2, "too_close_to_tell": 1}}, "PBEsol against r²SCAN": {"on_each_member's_sign": {"agree": 12, "disagree": 0}, "on_each_pair's_order": {"agree": 63, "disagree": 2, "too_close_to_tell": 1}, "mean_difference": -0.113, "mean_absolute_difference_as_percent_of_the_mean_size": 13.9, "mean_absolute_difference_in_changes_between_members_as_percent_of_their_mean_size": 16.3}, "RPBE against r²SCAN": {"on_each_member's_sign": {"agree": 11, "disagree": 0, "too_close_to_tell": 1}, "on_each_pair's_order": {"agree": 66, "disagree": 0}, "mean_difference": -0.129, "mean_absolute_difference_as_percent_of_the_mean_size": 15.7, "mean_absolute_difference_in_changes_between_members_as_percent_of_their_mean_size": 13.3}}}, {"quantity": "the binding energy of the closest form calculated (r²SCAN's lowest of any within 0.15 Å of the least distance), positive where the two attract, in eV", "methods_and_checks": ["Plane-wave PAW DFT in VASP 6.6.1, at 0 K and with no zero-point energy, in one periodic supercell of the ideal crystal. The learned potential PET-MAD proposed starts, and r²SCAN relaxed them. PBEsol and RPBE are single points on those structures, scaled to each one's own volume, and might themselves prefer others. All three share r²SCAN's corrections for a denser k-mesh and for elastic images. Against five measured pairs of substitutional metals in Cu and Ag, r²SCAN's mean error is 0.03 eV (29%), and it missed our mark on their differences, so close members may be out of order. It binds six measured pairs with interstitial guests in Nb and Ta 8 to 80% too weakly, which met our mark for two interstitials, and missed it for an interstitial with a substitutional guest. Compounds haven't been checked. In three tests in Al and Cu, a larger cell moved r²SCAN's values by 0.001 to 0.08 eV (2 to 60%)."], "members": [{"member": "Al (in place of Mo)", "note": "r²SCAN's are 2.85 Å apart. Its own record lists doubts.", "r²SCAN": -0.045, "PBEsol": -0.015, "RPBE": -0.029}, {"member": "C (between the sites)", "note": "r²SCAN's are 2.39 Å apart. Its own record lists doubts.", "r²SCAN": 0.904, "PBEsol": 0.855, "RPBE": 0.708}, {"member": "Cl (in place of Mo)", "note": "r²SCAN's are 2.59 Å apart. Its own record lists doubts.", "r²SCAN": 1.086, "PBEsol": 0.748, "RPBE": 0.876}, {"member": "Cu (in place of Mo)", "note": "r²SCAN's are 2.40 Å apart.", "r²SCAN": 0.269, "PBEsol": 0.103, "RPBE": 0.147}, {"member": "F (off-centre in a vacancy of Mo)", "note": "r²SCAN's are 2.41 Å apart. Its own record lists doubts.", "r²SCAN": 1.824, "PBEsol": 1.551, "RPBE": 1.593}, {"member": "H (between the sites)", "note": "r²SCAN's are 2.20 Å apart.", "r²SCAN": 0.663, "PBEsol": 0.576, "RPBE": 0.557}, {"member": "N (between the sites)", "note": "r²SCAN's are 2.41 Å apart. Its own record lists doubts.", "r²SCAN": 1.306, "PBEsol": 1.208, "RPBE": 1.101}, {"member": "O (between the sites)", "note": "r²SCAN's are 2.36 Å apart. Its own record lists doubts.", "r²SCAN": 2.047, "PBEsol": 1.924, "RPBE": 1.817}, {"member": "Ru (in place of Mo)", "note": "r²SCAN's are 3.06 Å apart.", "r²SCAN": 0.377, "PBEsol": 0.327, "RPBE": 0.32}, {"member": "S (in place of Mo)", "note": "r²SCAN's are 2.84 Å apart. Its own record lists doubts.", "r²SCAN": 0.96, "PBEsol": 0.683, "RPBE": 0.782}, {"member": "Si (in place of Mo)", "note": "r²SCAN's are 3.15 Å apart. Its own record lists doubts.", "r²SCAN": 0.052, "PBEsol": 0.015, "RPBE": 0.015}, {"member": "Ti (in place of Mo)", "note": "r²SCAN's are 2.40 Å apart.", "r²SCAN": 0.161, "PBEsol": 0.093, "RPBE": 0.117}], "agreement": {"margin": 0.02, "all methods": {"on_each_member's_sign": {"agree": 10, "disagree": 0, "too_close_to_tell": 2}, "on_each_pair's_order": {"agree": 63, "disagree": 2, "too_close_to_tell": 1}}, "PBEsol against r²SCAN": {"on_each_member's_sign": {"agree": 10, "disagree": 0, "too_close_to_tell": 2}, "on_each_pair's_order": {"agree": 63, "disagree": 2, "too_close_to_tell": 1}, "mean_difference": -0.128, "mean_absolute_difference_as_percent_of_the_mean_size": 16.5, "mean_absolute_difference_in_changes_between_members_as_percent_of_their_mean_size": 16.1}, "RPBE against r²SCAN": {"on_each_member's_sign": {"agree": 11, "disagree": 0, "too_close_to_tell": 1}, "on_each_pair's_order": {"agree": 66, "disagree": 0}, "mean_difference": -0.133, "mean_absolute_difference_as_percent_of_the_mean_size": 16.8, "mean_absolute_difference_in_changes_between_members_as_percent_of_their_mean_size": 12.6}}}]}